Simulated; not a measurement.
{"material": "amorphous Al₂Hf₂O₇ on monolayer MoS₂", "family": "amorphous insulators on monolayer channels", "design": {"channel": "MoS2", "host": "Hf", "guest": "Al", "share": 0.5, "nitrogen": 0}, "what": "one cell of amorphous Al₂Hf₂O₇", "formula": "Al20Hf20O70", "method": "Quenched from the melt with the learned potential PET-MAD, which also gave the vibrations, and relaxed with its cell in r²SCAN (our DFT code). The gap with vibrations is from one snapshot, so its difference from the gap at rest is noisy. A gap is at Γ. It passes over one filled level for every 20 anions, and up to as many empty ones that are spread over fewer than ten atoms. The optical permittivity is from r²SCAN in VASP.", "check_against_measurements": {"summary": "This method failed its check, against 20 barriers for holes by photoemission on MoS₂ and WS₂ of one or more layers. A change of insulator was 1.31 eV off (root mean square), where 0.5 was allowed and predicting no change gives 1.28. The values were 1.0 eV off, and the worst, one each of TiO₂ and ZnO, 2.5 eV. Three changes of channel on silica were 0.95 eV off, against 0.57. Six conduction edges by internal photoemission were from 0.4 eV too low to 1.4 eV too high. These figures are from before hydrogen was tethered to the anions in the melt. The channel's gap, which the barrier for electrons subtracts, is unchecked, as are the density, the permittivity and the bonds.", "properties": {}}, "caveats": ["By our own rule, a cell is partly crystallised if its cations' strongest Bragg peak is over half a perfect crystal's. Glassy ones have 0.15 to 0.4 of it, and some lie between.", "The hybrid's gaps of these glasses can miss those of real films by about 2 eV either way. Silica's is 9.9 eV against a measured 8.9 (Afanas'ev and Stesmans, 2000)."], "quench_ps": 14.1, "partly_crystallised": false, "density_g_cm3": 6.654, "optical_permittivity_zz": 3.589, "gap_ev": {"r2scan": 4.716, "hse06": 5.81, "dielectric_dependent_pbe0": 6.842, "dielectric_dependent_pbe0_with_vibrations": 6.461}, "cations": {"Al": {"anions_around": 4.6, "median_bond_angstrom": 1.819}, "Hf": {"anions_around": 6.3, "median_bond_angstrom": 2.101}}, "largest_force_left_ev_angstrom": 0.022, "structure_from_learned_potential": {"lattice_angstrom": [[11.009, 0.0, 0.0], [0.0, 11.009, 0.0], [0.0, 0.0, 11.009]], "sites_fractional": [["Hf", 0.6261, 0.7214, 0.8617], ["O", 0.4359, 0.7488, 0.5163], ["O", 0.5634, 0.614, 0.722], ["Hf", 0.0367, 0.3309, 0.1599], ["Al", 0.4971, 0.4981, 0.6372], ["Hf", 0.9036, 0.743, 0.6022], ["O", 0.0018, 0.2458, 0.309], ["Al", 0.3671, 0.474, 0.8909], ["Al", 0.324, 0.3226, 0.0655], ["O", 0.5106, 0.3482, 0.5668], ["Al", 0.9129, 0.77, 0.9393], ["O", 0.3918, 0.6267, 0.9227], ["O", 0.9814, 0.8026, 0.4378], ["Al", 0.5022, 0.1413, 0.1474], ["Al", 0.3965, 0.2806, 0.6633], ["Al", 0.4752, 0.314, 0.3992], ["O", 0.8811, 0.2659, 0.5972], ["O", 0.7261, 0.8748, 0.2821], ["Al", 0.093, 0.8413, 0.7802], ["O", 0.0664, 0.507, 0.1743], ["O", 0.1843, 0.7573, 0.6018], ["O", 0.8484, 0.3463, 0.1333], ["O", 0.5321, 0.7597, 0.0359], ["Hf", 0.8742, 0.2917, 0.7985], ["O", 0.24, 0.0603, 0.2755], ["O", 0.9019, 0.6073, 0.9609], ["Al", 0.136, 0.7646, 0.4211], ["O", 0.0422, 0.2113, 0.7562], ["O", 0.7561, 0.7299, 0.7087], ["O", 0.5977, 0.2342, 0.0631], ["O", 0.5367, 0.8468, 0.7538], ["O", 0.6586, 0.5733, 0.9743], ["O", 0.2514, 0.884, 0.413], ["O", 0.4504, 0.4029, 0.775], ["Hf", 0.7995, 0.517, 0.0882], ["Hf", 0.3653, 0.0591, 0.4077], ["O", 0.7649, 0.8438, 0.9104], ["O", 0.8705, 0.0552, 0.4675], ["O", 0.3844, 0.9863, 0.5871], ["O", 0.9875, 0.9817, 0.2593], ["Al", 0.9946, 0.1021, 0.3689], ["O", 0.1425, 0.504, 0.7689], ["O", 0.8993, 0.4623, 0.7257], ["O", 0.0976, 0.1249, 0.5038], ["Hf", 0.6148, 0.7361, 0.5805], ["Hf", 0.7021, 0.3005, 0.5437], ["O", 0.9961, 0.7071, 0.7865], ["O", 0.3357, 0.2263, 0.4939], ["Hf", 0.5407, 0.8565, 0.2021], ["O", 0.5417, 0.671, 0.2778], ["Al", 0.9399, 0.4336, 0.5672], ["O", 0.2412, 0.2894, 0.6908], ["O", 0.5676, 0.5658, 0.4947], ["Al", 0.1794, 0.2582, 0.5437], ["O", 0.1691, 0.695, 0.0239], ["O", 0.6569, 0.9159, 0.5556], ["Hf", 0.1764, 0.5595, 0.5947], ["O", 0.6873, 0.3139, 0.7288], ["O", 0.1824, 0.962, 0.083], ["O", 0.7646, 0.6998, 0.4704], ["O", 0.5114, 0.9631, 0.3563], ["O", 0.3497, 0.5251, 0.5804], ["O", 0.3312, 0.6028, 0.1891], ["Al", 0.9927, 0.5409, 0.8379], ["O", 0.8283, 0.0705, 0.0327], ["O", 0.9924, 0.5935, 0.5611], ["O", 0.4432, 0.4205, 0.0291], ["O", 0.2097, 0.6214, 0.4137], ["O", 0.2193, 0.2935, 0.1765], ["Al", 0.7704, 0.0073, 0.895], ["Hf", 0.697, 0.0289, 0.3898], ["Hf", 0.9594, 0.0853, 0.6346], ["Hf", 0.3931, 0.6029, 0.3847], ["O", 0.0047, 0.9051, 0.9053], ["O", 0.0048, 0.3836, 0.9114], ["Al", 0.2182, 0.1255, 0.1276], ["Hf", 0.9947, 0.9916, 0.07], ["O", 0.8423, 0.0872, 0.7723], ["Al", 0.7558, 0.2075, 0.1049], ["O", 0.8284, 0.621, 0.2392], ["Al", 0.219, 0.8995, 0.233], ["O", 0.9199, 0.8158, 0.099], ["O", 0.5558, 0.0007, 0.1088], ["O", 0.8105, 0.4479, 0.4757], ["Al", 0.3184, 0.8413, 0.5624], ["Hf", 0.3097, 0.785, 0.9819], ["O", 0.1221, 0.7658, 0.2538], ["Al", 0.139, 0.337, 0.8145], ["O", 0.2439, 0.8497, 0.829], ["O", 0.7285, 0.1399, 0.2552], ["O", 0.3573, 0.8454, 0.1724], ["O", 0.6222, 0.1367, 0.5277], ["O", 0.0967, 0.3948, 0.5311], ["O", 0.2521, 0.3646, 0.9277], ["O", 0.4671, 0.167, 0.7442], ["Hf", 0.551, 0.0111, 0.6779], ["O", 0.3642, 0.1654, 0.0608], ["O", 0.7629, 0.2756, 0.9373], ["O", 0.6277, 0.0662, 0.8493], ["Hf", 0.5893, 0.2469, 0.8722], ["Hf", 0.8882, 0.7959, 0.2762], ["Al", 0.1694, 0.6272, 0.1699], ["O", 0.6447, 0.4887, 0.1865], ["O", 0.4603, 0.1848, 0.2992], ["O", 0.6326, 0.3556, 0.3811], ["Hf", 0.6954, 0.538, 0.3629], ["O", 0.9992, 0.9076, 0.6607], ["O", 0.0685, 0.1627, 0.0674], ["O", 0.4015, 0.4362, 0.341], ["Hf", 0.5051, 0.5809, 0.1055]]}, "structure_after_r2scan": {"lattice_angstrom": [[11.229, -0.155, 0.367], [-0.155, 10.964, -0.33], [0.367, -0.33, 10.623]], "sites_fractional": [["Hf", 0.6299, 0.7179, 0.8519], ["O", 0.4237, 0.7369, 0.5284], ["O", 0.5509, 0.6187, 0.6991], ["Hf", 0.0372, 0.3412, 0.1832], ["Al", 0.4773, 0.4972, 0.6184], ["Hf", 0.9048, 0.7203, 0.5828], ["O", 0.9819, 0.2579, 0.3349], ["Al", 0.3789, 0.4855, 0.904], ["Al", 0.338, 0.3804, 0.1347], ["O", 0.4986, 0.3388, 0.555], ["Al", 0.9074, 0.7786, 0.9283], ["O", 0.4321, 0.6391, 0.9237], ["O", 0.9882, 0.7799, 0.4139], ["Al", 0.4982, 0.1513, 0.1577], ["Al", 0.3792, 0.275, 0.6781], ["Al", 0.4933, 0.3217, 0.3834], ["O", 0.8656, 0.2512, 0.5892], ["O", 0.7167, 0.8649, 0.2808], ["Al", 0.0921, 0.8236, 0.7499], ["O", 0.0775, 0.5168, 0.1721], ["O", 0.1603, 0.7392, 0.5984], ["O", 0.849, 0.3511, 0.1619], ["O", 0.5956, 0.7551, 0.0469], ["Hf", 0.8725, 0.287, 0.7931], ["O", 0.2602, 0.0494, 0.2678], ["O", 0.9013, 0.6151, 0.9587], ["Al", 0.1472, 0.7675, 0.4093], ["O", 0.0294, 0.1916, 0.7281], ["O", 0.7466, 0.7232, 0.689], ["O", 0.6169, 0.2421, 0.0967], ["O", 0.5063, 0.8553, 0.8156], ["O", 0.6648, 0.5619, 0.9425], ["O", 0.2512, 0.8885, 0.4506], ["O", 0.4202, 0.4245, 0.757], ["Hf", 0.7958, 0.4925, 0.0512], ["Hf", 0.354, 0.0482, 0.4302], ["O", 0.7687, 0.8549, 0.8996], ["O", 0.8596, 0.0232, 0.4639], ["O", 0.3915, 0.981, 0.6133], ["O", 0.9956, 0.9919, 0.2485], ["Al", 0.9807, 0.1054, 0.3723], ["O", 0.1416, 0.5238, 0.7714], ["O", 0.9024, 0.4525, 0.7188], ["O", 0.0769, 0.1093, 0.5021], ["Hf", 0.6083, 0.727, 0.5585], ["Hf", 0.6944, 0.2946, 0.5499], ["O", 0.9788, 0.7003, 0.7689], ["O", 0.3041, 0.1963, 0.5432], ["Hf", 0.547, 0.8652, 0.1968], ["O", 0.5037, 0.6908, 0.266], ["Al", 0.9408, 0.4071, 0.5523], ["O", 0.228, 0.2892, 0.7415], ["O", 0.5631, 0.5563, 0.4603], ["Al", 0.1476, 0.2287, 0.6043], ["O", 0.2043, 0.6986, 0.9933], ["O", 0.6399, 0.9072, 0.5802], ["Hf", 0.1676, 0.5439, 0.578], ["O", 0.677, 0.3184, 0.7384], ["O", 0.1921, 0.9855, 0.0548], ["O", 0.7665, 0.6926, 0.4473], ["O", 0.5063, 0.9559, 0.37], ["O", 0.3404, 0.5066, 0.5462], ["O", 0.3323, 0.5602, 0.162], ["Al", 0.9861, 0.5451, 0.8265], ["O", 0.8338, 0.0894, 0.0426], ["O", 0.9935, 0.5678, 0.5333], ["O", 0.4711, 0.4141, 0.0093], ["O", 0.2137, 0.6186, 0.3984], ["O", 0.2125, 0.3056, 0.2106], ["Al", 0.7545, 0.0185, 0.9147], ["Hf", 0.6846, 0.0133, 0.411], ["Hf", 0.9381, 0.0568, 0.6302], ["Hf", 0.3889, 0.591, 0.3727], ["O", 0.0202, 0.8993, 0.8918], ["O", 0.9994, 0.3899, 0.9109], ["Al", 0.2281, 0.1489, 0.1358], ["Hf", 0.0046, 0.0051, 0.0601], ["O", 0.8282, 0.091, 0.7837], ["Al", 0.7599, 0.2093, 0.1515], ["O", 0.8389, 0.6116, 0.2196], ["Al", 0.2373, 0.9065, 0.1829], ["O", 0.9202, 0.8279, 0.0917], ["O", 0.5613, 0.0139, 0.1133], ["O", 0.807, 0.441, 0.4849], ["Al", 0.3101, 0.8356, 0.5983], ["Hf", 0.3369, 0.7989, 0.93], ["O", 0.1658, 0.7728, 0.2368], ["Al", 0.1527, 0.383, 0.856], ["O", 0.2518, 0.8454, 0.7728], ["O", 0.738, 0.1344, 0.2933], ["O", 0.3746, 0.8513, 0.1128], ["O", 0.6193, 0.1277, 0.5577], ["O", 0.0973, 0.3698, 0.5489], ["O", 0.2509, 0.4163, 0.9749], ["O", 0.4625, 0.1856, 0.7717], ["Hf", 0.5367, 0.0167, 0.7103], ["O", 0.3757, 0.2043, 0.0814], ["O", 0.7607, 0.3319, 0.9438], ["O", 0.6199, 0.086, 0.8768], ["Hf", 0.5843, 0.2697, 0.903], ["Hf", 0.8772, 0.7864, 0.268], ["Al", 0.1874, 0.6278, 0.14], ["O", 0.6491, 0.5006, 0.1761], ["O", 0.4595, 0.1758, 0.3229], ["O", 0.6468, 0.3455, 0.3688], ["Hf", 0.7234, 0.518, 0.351], ["O", 0.9861, 0.8875, 0.6477], ["O", 0.0782, 0.1803, 0.0746], ["O", 0.4196, 0.4171, 0.2907], ["Hf", 0.5259, 0.5894, 0.0946]]}, "run_times": ["r²SCAN and HSE06 on the channel in our DFT code, 2 runs (3 to 12 atoms): 8 to 30 s each on 16 vCPUs (AMD EPYC, Intel Xeon).", "melt, quench and vibrations of the glass with PET-MAD, 6 runs (110 atoms): 1,183 to 3,055 s each on 4 vCPUs (AMD EPYC, Intel Xeon).", "r²SCAN relaxation of the glass in our DFT code, 6 runs (110 atoms): 103 to 421 s each on 16 vCPUs (AMD EPYC, Intel Xeon).", "levels of the glass in our DFT code, once with HSE06 and twice with dielectric-dependent PBE0, 6 runs (110 atoms): 289 to 497 s each on 16 vCPUs (AMD EPYC).", "melt and quench of the film with PET-MAD, 16 runs (133 atoms): 1,150 to 2,644 s each on 4 vCPUs (AMD EPYC, Intel Xeon).", "relaxation of the sheet on the film with PET-MAD and D3, 16 runs (169 atoms): 269 to 745 s each on 4 vCPUs (AMD EPYC, Intel Xeon).", "r²SCAN+rVV10 relaxation of the stack in our DFT code, 16 runs (169 atoms): 70 to 185 s each on 16 vCPUs (AMD EPYC, Intel Xeon)."]}